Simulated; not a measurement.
{"formula": "FeGa2S4", "space_group": "I-4", "property": "refractive index and optical absorption", "method": {"name": "r²SCAN by independent particles, moved to HSE06's gap, without excitons, local fields, phonons or spin–orbit coupling", "program": "dft", "known_error": "We have no test on magnets, and in our tests on 54 other crystals with direct gaps over 1.2 eV, it missed the refractive index measured below the gap by 3% on average."}, "notes": ["HSE06 can open a false gap in a magnetic chalcogenide, pnictide or intermetallic compound of V, Cr, Fe, Co or Ni that is really a metal, or make a real gap far too wide: in one of our tests three times the measured one.", "The onsets share the error of HSE06's gap. In our tests on 44 magnetic insulators of 3d metals, HSE06 missed the measured gap, mostly an edge of absorption, by 0.7 eV on average, and was usually too wide.", "The remaining notes are on the crystal's structure and ground state.", "r²SCAN can choose the wrong magnetic order, or give one to a crystal that really has none."], "caution": "Some of these results are doubtful; see the notes after them.", "values": {"refractive_index_at_long_wavelengths": 2.21, "electronic_permittivity": 4.9, "refractive_index_at_589_nm": 2.29, "refractive_index_at_589_nm_by_polarisation": {"across c": 2.3, "along c": 2.27}, "birefringence_at_long_wavelengths": 0.025, "birefringence_at_589_nm": 0.029, "abbe_number": 21, "onset_of_direct_absorption_at_1_per_μm_eV": 3.06, "onset_above_band_gap_eV": 0.11, "onset_of_direct_absorption_at_10_per_μm_eV": 3.55, "direct_absorption_at_589_nm_per_μm": 0, "efficiency_of_an_ideal_solar_cell_0.5_μm_thick_by_direct_absorption_percent": 3.3}, "structure": {"cell": {"a": 5.389, "c": 10.209}, "sites": [["Fe", "2a", 0, 0, 0], ["Ga", "2b", 0, 0, 0.5], ["Ga", "2c", 0, 0.5, 0.25], ["S", "8g", 0.252, 0.2553, 0.8716]], "relaxed_in": "r²SCAN", "starting_structure": "a calculated one from the Alexandria database"}, "ground_state": {"method": "r²SCAN", "program": "dft", "energy_above_hull_meV_per_atom": 9, "magnetic_order": "antiferromagnetic"}, "notes_on_the_results": {"notes": ["Every transition is moved up by 2.35 eV, which makes the least direct gap 3.05 eV, as in HSE06. The band gap in HSE06 is 2.96 eV, and without phonons nothing is absorbed between the two.", "The transition across r²SCAN's least direct gap is weak: its Kane energy 2|p|²/m is 0.02 eV, as a mean over polarisations (0.02 across c and 0.01 along c). No transition at that point up to 3.0 eV higher has a mean Kane energy of 1 eV.", "Some polarisation reaches 1 per μm at 3.05 eV, and at 3.14 eV all of them do, a spread of 0.08 eV.", "Up to 10 eV, the mean ε₂, smoothed by 0.1 eV, has peaks of 0.76 at 3.6 eV, 0.98 at 4.2 eV and 8.3 at 9.4 eV.", "Sunlight (AM1.5G) offers 2.1 mA/cm² above the band gap of 2.96 eV, of which a film 500 nm thick on a mirror, with no reflection at its front, absorbs 1.4 by direct transitions. With only the radiative loss of a perfect absorber with that gap, a film's efficiency would be 3.3%. That is as uncertain as the absorption near the edge.", "The shift exceeds the gap that it corrects, so the strength of the absorption near the edge is uncertain. Where that absorption is strong, the index is uncertain too, even at long wavelengths. In a magnet one shift for all transitions is crude, and those within an ion's own shell, which colour many such crystals, are missing.", "The order of its spins splits polarisations that the given structure makes alike, so the spread of the onsets is unsure, and the birefringence may owe something to that order.", "The remaining notes are on the crystal's structure and ground state.", "The crystal lies 9 meV per atom above another structure of this formula, one from our own calculations in space group P-42m.", "Without a U, the gap in r²SCAN of a compound with moments on an open d shell can be several times too narrow."]}, "run_times": {"this_property": ["HSE06 single point with band energies (14 atoms, 30 k-points, bands at 5 k-points, spin-polarised): 57 s on 16 vCPUs (AMD EPYC).", "r²SCAN single point with independent-particle optics (14 atoms, 128 k-points, 64-point k-mesh for the optics, 133 bands, k·p interpolation between the k-points, spin-polarised): 64 s on 16 vCPUs (AMD EPYC).", "r²SCAN single point with independent-particle optics (14 atoms, 128 k-points, 1 k-point for the optics, 31 empty bands, spin-polarised): 39 s on 16 vCPUs (AMD EPYC).", "Together these used 43 vCPU-minutes."]}}